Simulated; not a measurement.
{"formula": "Sm3Co4Ge13", "space_group": "Pm-3n", "property": "orbital make-up of the electronic states", "method": {"name": "r²SCAN, with Löwdin's projections of the states", "program": "our DFT code", "known_error": "In our tests on 61 crystals, our DFT code and VASP agreed within 0.05 eV on a centre and 1 point on a share nine times in ten, but another choice of orbitals often changes a share by 10 to 60% of itself, and typically moves a centre by 0.1 eV, or by 0.3 for an early metal's d and 0.7 for a metal's p."}, "notes": ["Our DFT code projects the states on free atoms' orbitals, made orthogonal by Löwdin's method, and our own script averages over energy, so counts and shares are approximate.", "A shell's centre is the mean energy of the middle 80% of its filled states, over all its element's atoms, and its marks are the means around their 10% and 90% points. Its count includes its share of the bonds, so a formally empty shell has one too.", "Energies are from the Fermi level, and states are counted down to −12 eV, or −17 for Sm 5d, Ge 4s and Ge 4p. A shell may have gaps between its marks, so its centre is a mean and needn't be a level. Weight in a distant band can pull a mark far out, and the centre too.", "Densities of states are of both spins, and are converged to about 5%, except beside narrow peaks and in dips. Those at the Fermi level are averaged over about 0.1 eV, so beside a steep edge they take in its tail.", "The rest of the states lies in shells that aren't named, such as most elements' outer s, or in no orbital, as between the atoms. Most metals' empty p shells aren't projected on, so their neighbours' counts and shares take in part of that weight.", "The d shell of Sm is wide enough to take in part of the neighbours' states, so its weight in the filled states and at the Fermi level can be too high.", "The remaining notes are on the crystal's structure and ground state.", "Sm is calculated as trivalent, with its 4f electrons held in the core, so their moment and levels are left out. Its PAW file is pslibrary's, regenerated with an added f projector that was set by agreement with VASP.", "r²SCAN puts the magnetic metals Cr, Fe and Co too low in energy beside many of their compounds, so one that has been made can seem unstable, most of all where that element is among its competing phases."], "structure": {"cell": {"a": 8.789}, "sites": [["Sm", "6c", 0.25, 0, 0.5], ["Co", "8e", 0.25, 0.25, 0.25], ["Ge", "2a", 0, 0, 0], ["Ge", "24k", 0, 0.1531, 0.3006]], "relaxed_in": "r²SCAN", "starting_structure": "a calculated one from the Materials Project"}, "values": {"filled_shells": {"Sm 5d": {"electrons_per_atom": 2.4, "centre_eV": -3.6, "lower_mark_eV": -9.1, "upper_mark_eV": -0.8}, "Co 3d": {"electrons_per_atom": 8.0, "centre_eV": -2.06, "lower_mark_eV": -3.7, "upper_mark_eV": -1.0}, "Ge 4s": {"electrons_per_atom": 1.5, "centre_eV": -8.44, "lower_mark_eV": -11.4, "upper_mark_eV": -3.3}, "Ge 4p": {"electrons_per_atom": 2.6, "centre_eV": -3.57, "lower_mark_eV": -8.7, "upper_mark_eV": -0.9}}, "states_at_the_fermi_level_per_eV_per_atom": 0.29, "mean_states_per_eV_per_atom_in_ranges_from_the_fermi_level": {"−1.5 to 0 eV": 0.6, "−0.3 to 0 eV": 0.4, "0 to 0.3 eV": 0.23, "0 to 1.5 eV": 0.45}, "shares_at_the_fermi_level_percent": {"Ge 4p": 46, "Co 3d": 26, "Sm 5d": 14, "Ge 4s": 8, "the rest": 6}, "states_at_the_fermi_level_per_eV_per_atom_of_its_element": {"Sm 5d": 0.28, "Co 3d": 0.38, "Ge 4s": 0.037, "Ge 4p": 0.2}}, "ground_state": {"method": "r²SCAN", "program": "our DFT code", "energy_above_hull_meV_per_atom": 84, "magnetic_order_without_4f_moments": "none"}, "notes_on_the_results": {"notes": ["Within 1.5 eV of the Fermi level the density of states, per eV and atom and averaged over about 0.1 eV, is highest (1.14) at −1.20 eV. It stays above half of that from −2.83 to −0.98 eV, which reaches beyond those 1.5 eV. Within 1.5 eV of the Fermi level it is lowest (0.17) at +0.20 eV."]}, "run_times": {"this_property": ["Our DFT code, r²SCAN single point with density of states (40 atoms, 4×4×4 k-mesh, 8×8×8 k-mesh for the density of states): 1.9 min on 16 vCPUs (Intel Xeon)."]}}